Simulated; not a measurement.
{"formula": "ScMgRhIr", "space_group": "F-43m", "property": "relaxed structure and formation energy", "method": {"name": "r²SCAN", "program": "our DFT code", "known_error": "On alloys and other crystals with few anions or none in our tests, it missed measured formation enthalpies by 0.05 eV per atom and volumes by 1.5% on average. Its competing phases and elements may have used any of our builds. Put on one zero, their energies agreed within 0.13 meV per atom in nine of ten, but about one magnetic run in fifty ended in another state."}, "notes": ["A learned potential took the relaxation's first steps, and DFT finished it. No distortion of lower symmetry was looked for, except any that an order of spins or orbitals brings, so the crystal may be unstable against one.", "The values with spin–orbit coupling rest on a further run, with no atom moved. All the others leave it out. In our tests on six compounds, our DFT code and VASP differed by 0.01 eV per atom on average in the coupling's effect on the formation energy.", "The hull is built from a list of measured and predicted phases of these elements, in the same method. Most of those were relaxed by a learned potential and then loosely by DFT, which in a few left the potential's cell as it was.", "In our tests the cohesive energies of 22 transition metals missed by 0.4 eV per atom on average, and a compound carries its elements' errors in proportion.", "The states at the Fermi level are averaged over about 0.1 eV.", "The formation energy is relative to hcp Sc (ferromagnetic in r²SCAN, unlike the real metal; the moments lower that metal by about 40 meV per Sc atom), hcp Mg, fcc Rh and fcc Ir.", "Our list of phases has no other structure of this formula, so none was compared."], "structure": {"cell": {"a": 6.301}, "sites": [["Sc", "4a", 0, 0, 0], ["Mg", "4b", 0.5, 0.5, 0.5], ["Rh", "4c", 0.25, 0.25, 0.25], ["Ir", "4d", 0.75, 0.75, 0.75]], "relaxed_in": "r²SCAN", "before_relaxation": {"source": "a calculated one from the Alexandria database", "space_group": "F-43m", "cell": {"a": 6.347}, "sites": [["Sc", "4a", 0, 0, 0], ["Mg", "4b", 0.5, 0.5, 0.5], ["Rh", "4c", 0.25, 0.25, 0.25], ["Ir", "4d", 0.75, 0.75, 0.75]]}}, "values": {"formation_energy_eV_per_atom": -0.806, "energy_above_hull_meV_per_atom": 9, "cohesive_energy_eV_per_atom": 5.38, "band_gap_eV": 0.0, "states_at_fermi_level_per_eV_per_atom": 0.4, "unenhanced_sommerfeld_coefficient_mJ_per_K2_per_mol_of_atoms": 0.95, "density_g_per_cm3": 9.67, "volume_Å3_per_atom": 15.64, "magnetic_order": "none", "formation_energy_with_spin_orbit_eV_per_atom": -0.79, "band_gap_with_spin_orbit_eV": 0.0, "states_at_fermi_level_with_spin_orbit_per_eV_per_atom": 0.4, "dimensions_of_bonding": 3, "is_polar": false, "nearest_neighbours_Å": {"Mg–Rh": 2.73, "Sc–Ir": 2.73, "Sc–Rh": 2.73}, "neighbours": {"Sc": "4 Rh at 2.73 Å, 4 Ir at 2.73 Å and 6 Mg at 3.15 Å", "Mg": "4 Rh at 2.73 Å, 4 Ir at 2.73 Å and 6 Sc at 3.15 Å", "Rh": "4 Sc at 2.73 Å, 4 Mg at 2.73 Å and 6 Ir at 3.15 Å", "Ir": "4 Sc at 2.73 Å, 4 Mg at 2.73 Å and 6 Rh at 3.15 Å"}, "lowest_mixture_of_other_formulas": [{"formula": "ScMg2Rh3", "space_group": "P-3m1", "share_of_atoms": 0.5, "formation_energy_eV_per_atom": -0.731, "structure_is_from": "Alexandria"}, {"formula": "Sc3MgIr4", "space_group": "R-3m", "share_of_atoms": 0.444, "formation_energy_eV_per_atom": -0.961, "structure_is_from": "Alexandria"}, {"formula": "MgIr", "space_group": "Cmce", "share_of_atoms": 0.056, "formation_energy_eV_per_atom": -0.401, "structure_is_from": "the Materials Project"}], "energy_above_that_mixture_meV_per_atom": 9}, "notes_on_the_results": {"notes": ["No lower state came from starting with parallel or opposed spins."]}, "run_times": {"relaxation_and_ground_state": ["The learned potential PET-MAD, first guess at the structure, which DFT may not use (4 atoms): 12 s on 4 vCPUs (AMD EPYC).", "Our DFT code, r²SCAN single point, 7 runs: from 3 s (4 atoms, 5×5×5 k-mesh, spin-polarised) to 17 s (8 atoms, 256 k-points, spin-polarised, light settings) on 4 vCPUs (AMD EPYC), summing to 59 s.", "Our DFT code, r²SCAN relaxation, 2 runs (4 atoms): 8 s (9×9×9 k-mesh, 4 steps) and 17 s (15×15×15 k-mesh, 5 steps) on 4 vCPUs (AMD EPYC).", "Our DFT code, r²SCAN single point with band energies (4 atoms, 9×9×9 k-mesh, bands at 132 k-points): 9 s on 4 vCPUs (AMD EPYC).", "Our DFT code, r²SCAN single point with density of states (4 atoms, 13×13×13 k-mesh): 10 s on 4 vCPUs (AMD EPYC).", "Our DFT code, r²SCAN+SOC single point with density of states (4 atoms, 13×13×13 k-mesh): 10 s on 16 vCPUs (AMD EPYC).", "Together these used 10 vCPU-minutes."]}}